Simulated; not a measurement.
{"what": "Modifying a surface, as before an etch: added F, on bare RuAl(110)", "coverage": "12 F atoms in the cell, which is 12.0 per nm², or 3/2 for each (1×1) cell of the unreconstructed face", "series": "The coverage changes, through 1, 4, 8, 12, 16 and 24 in the cell.", "method": "Plane-wave PAW DFT in our DFT code, with a smooth cutoff centred on 570 eV, a Γ-centred 3×3 mesh, a dipole correction, and Gaussian smearing of 0.2 eV, extrapolated to zero. Slabs and gases were relaxed in r²SCAN+rVV10. RPBE and rev-vdW-DF2 are single points on the r²SCAN+rVV10 structures and lattice, and of those only rev-vdW-DF2 has dispersion. The cell keeps the untreated lattice, so a modified layer can be strained. Energies have no zero-point, thermal or spin–orbit terms, and none is a barrier. Each slab's energy had a search for lower electronic states, spin-polarised ones included. Each gas is the lowest of a few shapes, in each functional's own lowest spin, which needn't be the measured ground state.", "starting_surface": "Al₃₂Ru₃₂, over 100.2 Å². The slab was cut from the bulk crystal, with 4 atomic layers. The lowest 2 are held at the bulk's places. In r²SCAN+rVV10 this slab is slightly lower with weak magnetic moments, which may be an artefact of the functional.", "search": "Basin hopping with short anneals, on the learned potentials PET-MAD-XS and PET-MAD-S (1.6), which have no spin, tried 16,039 structures, with the added atoms on the surface, in its bonds and beneath it. From the lowest, 200 more were tried on another learned potential. The lowest structures at a neighbouring coverage (after a further search) and with other added elements were also tried here, first on a learned potential. The surface's own atoms could move, but none was added or lost. A structure didn't count if a molecule had come off, if two like added atoms had bonded, if one lay among the held atoms, or if it stood over 6 Å above the starting top. DFT calculated 24 of them and relaxed 10, with PET-MAD-S choosing the optimiser's steps. The lowest in this cell needn't be the real surface's form, nor one that it can reach.", "known_errors": "This kind's check against measurements passed for structures, and missed for energies and levels. In r²SCAN+rVV10, 25 bond lengths of adatoms on metals, Si and Ge were off by a mean 1.3% (0.03 Å), and the commonest site was right in all 30 layers, though for I on Ni(100) the lowest structure was a rebuilt one, and not the measured overlayer. It overbound H, O, Cl and I on metals by a mean 12% of the bond to the free atom (0.41 eV in 14 cases, against a mark of 8%), and by 28% in the four with a halogen. On those 14, rev-vdW-DF2 erred by 12% and RPBE by 5%. They take the lowest calculated coverage, which can be below the measured one. In r²SCAN+rVV10, eight changes of a work function, ionisation energy or electron affinity were off by a mean 38% (0.51 eV, against a mark of 25%), and 11 of 12 measured signs were right. The largest error was 87% (2.6 eV), for O on diamond, where the search found a rebuilt layer that the real surface needn't have. Against nine measured enthalpies of reactions among main-group gases, the bare electronic energies were off by a mean 2% (0.16 eV) in r²SCAN+rVV10, 8% in RPBE, 5% in rev-vdW-DF2 and 2% in HSE06. Against four of tungsten's fluorides, which also lack spin–orbit coupling, r²SCAN+rVV10 overbound by a mean 7% (0.9 eV). Removal energies haven't been checked against measurements, and aren't etch rates. They can jump by several eV between coverages, with how well the hole heals. Of about 1,600 whose remaining atoms another calculation also reached, a fifth were over 10% lower with the rest in its lowest known form. RPBE's removal energies can be far below the others'. In one test each on Si, TiN and HfO₂, relaxing the slabs in RPBE at its own volume raised them by 1, 5 and 19% (up to 0.65 eV), which closed under a fifth of that difference. A second search, twice as hard and from another seed, ended over 0.05 eV a cell above or below the first in 3 of 78 plain overlayers, and in 33 of 76 rebuilt layers. Those 33 differed by a median 3% of the mean reaction energy (0.04 eV), and four by over 10%. On the same structures and one k-point, VASP differed from our DFT code by a mean 0.7% in both 173 reaction energies (0.01 eV) and 100 removal energies (0.03 eV). Lower structures can still have been missed. A rebuilt layer's shift of levels depends on the structure that its search ended in, which all the methods share. In 76 such layers a second search moved it by a mean 22% (0.24 eV) in r²SCAN+rVV10, and by up to 2 eV, with a change of sign. It moved 78 plain overlayers' shifts by a mean 4%, and seven of those by 0.05 to 0.5 eV.", "doubts": ["Some of these results are doubtful; see the notes after them."], "lowest_structure_in_r²SCAN+rVV10": "Back bonds broken in the cell: 25. Added atoms that lie beneath a neighbour: 0. Atoms other than H, N, O, S and halogens that lie over 1.2 Å from the starting places that they best match: 4 Al (up to 3.1 Å; 4 lifted by over 1.5 Å, and at most 2.1) and 4 Ru (up to 2.5 Å). With so many moved, another matching of the atoms could give far fewer broken and new bonds. New bonds among the surface's own atoms: 16 Ru–Ru and 1 Al–Al.", "reaction_energies_eV (negative is downhill)": [{"reaction": "1/2 F₂(g) → F(surface)", "mean_from_the_starting_surface": {"r²SCAN+rVV10": -4.31, "RPBE": -3.76, "rev-vdW-DF2": -4.08}, "methods_on_its_sign": "they agree", "mean_from_8_to_12_in_the_cell": {"r²SCAN+rVV10": -4.43, "RPBE": -3.86, "rev-vdW-DF2": -4.06}}, {"reaction": "F(g) → F(surface)", "mean_from_the_starting_surface": {"r²SCAN+rVV10": -5.18, "RPBE": -4.74, "rev-vdW-DF2": -5.25}, "methods_on_its_sign": "they agree"}, {"reaction": "HF(g) → F(surface) + 1/2 H₂(g)", "mean_from_the_starting_surface": {"r²SCAN+rVV10": -1.5, "RPBE": -1.06, "rev-vdW-DF2": -1.37}, "methods_on_its_sign": "they agree"}], "taking_off_an_atom": {"about": "The energy to take one atom of the surface into the gas, alone or with ligands from within 5 Å. PET-MAD-S ranked up to 12 unlike atoms that have enough within that reach, mostly with only their own and the nearest others, and DFT relaxed what the easiest of those left behind. That had no further search, so each value is an upper bound on its reaction's energy in this cell. A lone atom was taken from a modified site. Bonds and moves are net changes, since a like atom can drop into the hole. Only these products were tried.", "from_this_surface": [{"leaves_as": "Ru(g)", "its_unpaired_electrons_in_r²SCAN+rVV10": 4, "energy_eV": {"r²SCAN+rVV10": 7.65, "RPBE": 6.82, "rev-vdW-DF2": 8.02}, "methods_on_the_sign": "they agree", "bonds_cut": {"Ru–Ru": 4, "Ru–F": 1}, "net_bonds_gained_by_the_rest": {"Al–F": 1}, "atoms_tried": 3, "largest_move_of_the_rest_Å": 0.5, "doubts": ["Some of these results are doubtful; see the notes after them."], "notes_on_the_results": {"doubts": ["It's magnetic in r²SCAN+rVV10 (6.5 μB over all atoms) but hardly or not at all in RPBE, so that may be r²SCAN's known excess of magnetism."]}}, {"leaves_as": "RuF₅(g)", "its_unpaired_electrons_in_r²SCAN+rVV10": 3, "energy_eV": {"r²SCAN+rVV10": 14.28, "RPBE": 11.94, "rev-vdW-DF2": 13.75}, "methods_on_the_sign": "they agree", "bonds_cut": {"Al–F": 6, "Ru–F": 3, "Al–Ru": 6, "Ru–Ru": 3}, "net_bonds_gained_by_the_rest": {"Al–Ru": 5, "Ru–Ru": -1, "Ru–F": 1, "Al–F": -2}, "its_ligands": "It had none of its 5 ligands, and took 5 from other atoms.", "atoms_tried": 5, "largest_move_of_the_rest_Å": 2.62, "doubts": ["Some of these results are doubtful; see the notes after them."], "notes_on_the_results": {"doubts": ["It's magnetic in r²SCAN+rVV10 (7.4 μB over all atoms) but hardly or not at all in rev-vdW-DF2, so that may be r²SCAN's known excess of magnetism."]}}, {"leaves_as": "AlF₃(g)", "its_unpaired_electrons_in_r²SCAN+rVV10": 0, "energy_eV": {"r²SCAN+rVV10": 3.64, "RPBE": 1.99, "rev-vdW-DF2": 3.16}, "methods_on_the_sign": "they agree", "bonds_cut": {"Al–F": 3, "Ru–F": 1, "Al–Ru": 2}, "net_bonds_gained_by_the_rest": {"Ru–F": -1}, "its_ligands": "It had 3 of its 3 ligands already.", "atoms_tried": 6, "largest_move_of_the_rest_Å": 0.75, "doubts": ["Some of these results are doubtful; see the notes after them."], "notes_on_the_results": {"doubts": ["It's magnetic in r²SCAN+rVV10 (7.5 μB over all atoms) but hardly or not at all in RPBE, so that may be r²SCAN's known excess of magnetism."]}}], "from_the_starting_surface": [{"leaves_as": "Ru(g)", "its_unpaired_electrons_in_r²SCAN+rVV10": 4, "energy_eV": {"r²SCAN+rVV10": 7.37, "RPBE": 6.73, "rev-vdW-DF2": 7.73}, "methods_on_the_sign": "they agree", "bonds_cut": {"Al–Ru": 6}, "atoms_tried": 1, "largest_move_of_the_rest_Å": 0.07, "doubts": ["Some of these results are doubtful; see the notes after them."], "notes_on_the_results": {"doubts": ["It's magnetic in r²SCAN+rVV10 (4.3 μB over all atoms) but hardly or not at all in RPBE, so that may be r²SCAN's known excess of magnetism."]}}]}, "the_modified_layer": {"about": "All in r²SCAN+rVV10, as means over each group. For the surface's own atoms, two numbers are the values before and after the modification. Bonds are judged by distance. A back bond joins two of the starting surface's atoms, other than H and terminal groups, and counts as broken once it's 25% longer or another atom has gone into it. ICOHP (more negative for a stronger covalent bond, and not a bond energy) and the bond order ICOBI come from our DFT code's own, still provisional projection, and compare only between bonds of the same elements. Bader's charges are left out where their basins are in doubt. Löwdin's depend on the projection, and show only trends.", "added_atoms": [{"atoms": "6 F, bonded to 2 Al", "height_over_those_Å": 0.97, "Bader_charge_e": -0.93, "Löwdin_charge_e": -0.47, "F–Al": {"length_Å": 1.85, "range_Å": [1.81, 1.89], "ICOHP_eV": -4.63, "ICOBI": 0.37}}, {"atoms": "4 F, bonded to 1 Al and 1 Ru", "height_over_those_Å": 1.07, "Bader_charge_e": -0.84, "Löwdin_charge_e": -0.51, "F–Ru": {"length_Å": 2.258, "ICOHP_eV": -1.22, "ICOBI": 0.15}, "F–Al": {"length_Å": 1.756, "range_Å": [1.73, 1.8], "ICOHP_eV": -6.04, "ICOBI": 0.46}}, {"atoms": "2 F, bonded to 1 Al", "height_over_those_Å": 1.11, "Bader_charge_e": -0.91, "Löwdin_charge_e": -0.54, "F–Al": {"length_Å": 1.703, "ICOHP_eV": -6.75, "ICOBI": 0.54}}], "lowest_and_highest_added_atom_over_the_starting_top_Å": [0.62, 3.08], "mean_distance_to_the_nearest_like_added_atom_Å": {"F": 2.73}, "the_surface's_atoms": [{"atoms": "3 Al, bonded to 1 F of the added atoms", "rise_Å": -0.02, "Bader_charge_e": [1.72, 2.06], "change_of_Löwdin_charge_e": 0.39, "back_bonds_an_atom": {"before": 6.0, "kept": 4.0, "broken": 2.0, "new": {"Al": 0.3}}, "kept_back_bonds": {"to": "Ru", "length_Å": [2.572, 2.572], "ICOHP_eV": [-1.8, -1.85], "ICOBI": [0.322, 0.332]}}, {"atoms": "1 Al, bonded to 2 F of the added atoms", "rise_Å": 0.16, "Bader_charge_e": [1.72, 2.12], "change_of_Löwdin_charge_e": 0.66, "back_bonds_an_atom": {"before": 6.0, "kept": 4.0, "broken": 2.0}, "kept_back_bonds": {"to": "Ru", "length_Å": [2.571, 2.716], "ICOHP_eV": [-1.8, -1.57], "ICOBI": [0.323, 0.281]}}, {"atoms": "3 lifted Al, bonded to 3 F of the added atoms", "rise_Å": 2.03, "Bader_charge_e": [1.72, 2.33], "change_of_Löwdin_charge_e": 1.04, "back_bonds_an_atom": {"before": 6.0, "kept": 2.7, "broken": 3.3, "new": {"Al": 0.3}}, "kept_back_bonds": {"to": "Ru", "length_Å": [2.578, 2.633], "ICOHP_eV": [-2.08, -1.87], "ICOBI": [0.394, 0.311]}}, {"atoms": "1 lifted Al, bonded to 4 F of the added atoms", "rise_Å": 2.08, "Bader_charge_e": [1.72, 2.48], "change_of_Löwdin_charge_e": 1.19, "back_bonds_an_atom": {"before": 6.0, "kept": 3.0, "broken": 3.0}, "kept_back_bonds": {"to": "Ru", "length_Å": [2.578, 2.756], "ICOHP_eV": [-2.08, -1.52], "ICOBI": [0.394, 0.243]}}, {"atoms": "4 Ru, bonded to 1 F of the added atoms", "rise_Å": 0.09, "Bader_charge_e": [-1.83, 0.15], "change_of_Löwdin_charge_e": 0.28, "size_of_the_Hirshfeld_moment_μB": [0.3, 1.14], "back_bonds_an_atom": {"before": 6.0, "kept": 1.8, "broken": 4.2, "new": {"Ru": 4.0}}, "kept_back_bonds": {"to": "Al", "length_Å": [2.577, 2.895], "ICOHP_eV": [-1.85, -1.05], "ICOBI": [0.349, 0.195]}}], "broken_back_bonds_in_the_cell": 25, "the_cell's_net_and_summed_absolute_moments_μB": {"before": [0.01, 6.2], "after": [0.13, 7.1]}}, "levels_eV": {"work_function_before_and_after": {"r²SCAN+rVV10": [4.83, 5.19], "RPBE": [4.58, 4.96], "rev-vdW-DF2": [4.93, 5.29]}, "its_change": {"r²SCAN+rVV10": 0.36, "RPBE": 0.38, "rev-vdW-DF2": 0.36}}, "other_structures": {"others_that_r²SCAN+rVV10_relaxed_to_within_0.01_to_0.2_eV_a_cell": 4, "some_with_other_sites_or_bonds (which needn't be the next lowest)": [{"r²SCAN+rVV10_energy_above_this_one_eV_a_cell": 0.01, "added_atoms": "4 F bonded to 1 Al; 4 F bonded to 1 Al and 1 Ru; 4 F bonded to 2 Al. Broken bonds of the surface's own: 24. New ones: 16."}, {"r²SCAN+rVV10_energy_above_this_one_eV_a_cell": 0.25, "added_atoms": "4 F bonded to 2 Al, with at least one of those over 0.6 Å above it; 3 F bonded to 1 Al; 3 F bonded to 2 Al; 2 F bonded to 1 Al and 1 Ru. Broken bonds of the surface's own: 31. New ones: 15."}]}, "structure": {"about": "Relaxed in r²SCAN+rVV10, in Cartesian Å, and without its 32 deepest atoms.", "cell": [[11.907, 0.0, 0.0], [-5.954, 8.42, 0.0], [0.0, 0.0, 26.0]], "added": ["F -2.91 8.27 11.37", "F -0.06 8.27 11.37", "F 2.85 8.30 11.34", "F -5.83 8.30 11.34", "F 7.36 2.05 10.64", "F 1.57 2.05 10.64", "F 10.42 1.76 10.58", "F 4.47 6.60 10.27", "F -1.49 6.25 10.06", "F 7.51 5.09 9.39", "F 1.42 5.09 9.39", "F 4.47 4.48 8.91"], "others": ["Al 10.42 0.01 10.37", "Al 1.55 0.35 10.34", "Al 7.38 0.35 10.34", "Al -1.49 8.08 10.24", "Al 4.47 6.22 8.44", "Ru 7.45 2.30 8.38", "Ru 1.48 2.30 8.38", "Ru -1.49 2.17 8.38", "Ru 4.47 2.30 8.37", "Al -4.44 6.38 8.28", "Al 1.46 6.38 8.28", "Ru 2.97 0.19 8.22", "Ru 5.96 0.19 8.22", "Al -1.49 6.44 8.21", "Ru 8.89 0.14 8.19", "Ru 0.04 0.14 8.19", "Ru 8.92 2.14 6.29", "Ru 0.01 2.14 6.29", "Ru 2.97 2.15 6.29", "Ru 5.96 2.15 6.29", "Ru 5.94 6.29 6.28", "Ru 2.99 6.29 6.28", "Ru -0.01 6.28 6.25", "Ru -2.97 6.28 6.25", "Al -1.49 4.21 6.21", "Al 7.44 4.24 6.18", "Al 1.49 4.24 6.18", "Al 4.47 4.24 6.15", "Al 4.47 8.39 6.14", "Al -1.49 8.41 6.13", "Al 1.48 8.38 6.12", "Al -4.46 8.38 6.12"]}, "notes_on_the_results": {"doubts": ["It's magnetic in r²SCAN+rVV10 (7.1 μB over all atoms) but hardly or not at all in RPBE, so that may be r²SCAN's known excess of magnetism.", "Of the starting surface: It's magnetic in r²SCAN+rVV10 (6.2 μB over all atoms) but hardly or not at all in RPBE, so that may be r²SCAN's known excess of magnetism."]}, "run_times": ["r²SCAN+rVV10 relaxation of the starting surface in our DFT code, with other functionals' single points (64 atoms): 1,956 s on 16 vCPUs (AMD EPYC).", "r²SCAN+rVV10 relaxations of a gas in our DFT code, with other functionals' single points, 7 runs (1 to 6 atoms): 29 to 1,851 s each on 8 vCPUs (AMD EPYC).", "relaxations with the treatment undone, on the learned potential PET-MAD-S (1.6): 21 s on 32 vCPUs (Intel Xeon).", "r²SCAN+rVV10 relaxations of the surfaces that products leave behind, in our DFT code, with other functionals' single points, 2 runs (63 to 70 atoms): 566 to 9,069 s each on 32 vCPUs (AMD EPYC, Intel Xeon).", "basin hopping on the learned potentials PET-MAD-XS and PET-MAD-S (1.6), 3 runs (76 atoms): 1,309 to 1,595 s each on 16 vCPUs (AMD EPYC, Intel Xeon).", "random changes to structures, with no calculation: 6 s on 4 vCPUs (AMD EPYC).", "relaxations with a learned potential, and not DFT, 4 runs (76 atoms): 2 to 29 s each on one shared H100.", "r²SCAN+rVV10 relaxations of a coverage's candidates in our DFT code, with other functionals' single points, 2 runs (76 atoms): 1,725 to 18,828 s each on 32 vCPUs (AMD EPYC, Intel Xeon)."]}